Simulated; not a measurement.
{"title": "H₂O(g) → OH* + H*, at two bonded surface atoms (bare In and bare N) on InN(11-20)", "sort": "dissociative adsorption", "process": "epitaxy on InN from the vapour, or its doping, pretreatment or contamination", "equation": "H₂O(g) → OH* + H*", "surface": "InN(11-20): the unreconstructed a-plane. It is clean. The site is two bonded surface atoms (In and N), which are bare. In the equation, * marks a group on the surface.", "molecules": ["water"], "series": [{"series": "dissociative adsorption, as the crystal changes (reaction: H₂O(g) → OH* + H*; face: (11-20); cover of the other sites: none; site: two bonded surface atoms)", "what_changes": "the crystal", "here": "InN, at two bonded surface atoms (bare In and bare N)"}, {"series": "dissociative adsorption, as the face changes (reaction: H₂O(g) → OH* + H*; crystal: InN; cover of the other sites: none)", "what_changes": "the face", "here": "(11-20), at two bonded surface atoms (bare In and bare N)"}, {"series": "dissociative adsorption, as the reaction changes (crystal: InN; face: (11-20); cover of the other sites: none; at two bonded surface atoms (bare In and bare N))", "what_changes": "the reaction", "here": "H₂O(g) → OH* + H*"}], "method": {"slab": "The slab has 5 atomic layers, and was built at the bulk's r²SCAN+rVV10 lattice constants. Its lowest layer is held, as is the underside's ending of H. The top's reconstruction and cover were chosen, and weren't tested against others. For this record DFT relaxed all but the 32 held atoms of the slab's 96 (In₄₀N₄₀H₁₆), in a periodic cell of 12.25 by 11.41 Å at 90° (1.40 nm²) that is 25 Å high.", "dft": "Plane-wave PAW DFT in our DFT code, with a cutoff of 540 eV (around which the plane waves fade out), a 2×2 mesh of k-points shifted from Γ by 0.5 and 0.5 of a step, Gaussian smearing of 0.02 eV and a dipole correction. Each gas is one molecule in a box, at the same cutoff. Structures were converged on r²SCAN+rVV10's own forces, to 0.03 eV/Å unless a doubt says otherwise, by our optimiser, in which a learned potential only chooses the next point. Each energy is then a single point with a search for lower electronic states, magnetic ones included. The values in HSE06-D3(BJ), rev-vdW-DF2, RPBE and ωB97M-V are such single points on r²SCAN+rVV10's structures, and not those methods' own minima or saddles. RPBE has no dispersion term, so can put a state that dispersion binds, as it does a large adsorbed molecule, far too high.", "search": "Paths were searched with the potential PET-MAD (PET-MAD-S 1.6, learned from r²SCAN without spin), with D3(BJ) added. From 2 choices of reacting atoms it relaxed 98 poses with the bonds half made, tried to climb from 9 of them to saddles, and drove the bonds from 10 other starts, and found 4 paths, repeats included. The choices were of these sorts: OH goes to the In atom and H to the N atom; OH goes to the N atom and H to the In atom. One of the lowest paths was then tried in DFT. Each saddle has a negative curvature in DFT, and was followed down on both sides. A lower path, or another reaction altogether, may exist. Any barrier between the gas and the path's start wasn't searched for in DFT.", "zero_point_terms": "They are harmonic, from the vibrations of 9 atoms at and around the reacting bonds, with all the others held. Each is for r²SCAN+rVV10's own states, and needn't suit a method whose value is between others.", "warnings": "The optimiser's points go through the program's interface for dynamics, which can warn of a trajectory's energy whenever the search jumps to an unrelated structure. A real change of electronic state at a given structure shows against its single point, and is then listed as a doubt."}, "known_errors": ["This sort of step missed our check against measurements. Against 3 measured activation energies of hydrides' and HCl's sticking on Si(001) and Ge(001), with zero-point terms added and the lowest of our mechanisms for each, r²SCAN+rVV10 was off by 0.33 eV on average (98% of their mean size), and too low in each. On the same structures the error was 0.26 eV (77%) in HSE06-D3(BJ), 0.21 eV (62%) in rev-vdW-DF2, 0.19 eV (57%) in RPBE. An apparent activation energy of sticking is only a rough measure of the saddle's energy from the gas.", "In 94 random steps of this kind, a second search with two to four times the tries found a path more than 0.1 eV lower, or one with no barrier, in 6, where barriers averaged 1.0 eV. Six slower ones hadn't ended, and neither search can find a mechanism that wasn't among its routes.", "On our structures, mostly of non-metals, VASP's single points repeated 133 of r²SCAN+rVV10's barriers to 0.008 eV on average (1% of their mean size), and 159 reaction energies to 0.012 eV (1%). A finer k-mesh moved such values by under 0.01 eV on average (under 1%), and by 0.17 eV at most.", "Energies are electronic ones, extrapolated to no smearing, with no zero-point, thermal or entropy terms and no spin–orbit coupling. They hold for this slab and coverage, and the slab's size wasn't varied for this case."], "doubts": ["Some of these results are doubtful; see the notes after them."], "reacting_bonds": {"site_and_mechanism": "OH goes to the In atom and H to the N atom", "bonds_to_form": ["O97–In10", "H98–N7"], "bonds_to_break": ["O97–H98"]}, "outcome": "One saddle was found on the path.", "values": [{"quantity": "barrier", "definition": "The energy of the saddle less that of the adsorbed complex. The path itself starts 0.66 eV above the latter, and no barrier between those two was calculated.", "eV": {"r²SCAN+rVV10": 0.93, "HSE06-D3(BJ)": 0.92, "rev-vdW-DF2": 0.92, "RPBE": 0.83, "ωB97M-V": 1.0}, "agreement": "The slab's 4 methods with dispersion span 0.08 eV, or 9% of r²SCAN+rVV10's value.", "zero_point_term_to_add_eV": {"r²SCAN+rVV10": -0.13}}, {"quantity": "saddle's energy from the gas", "definition": "The energy of the saddle less that of the reactants apart. It's negative where the saddle lies below the gas's level.", "eV": {"r²SCAN+rVV10": -0.51, "HSE06-D3(BJ)": -0.43, "rev-vdW-DF2": -0.35, "RPBE": 0.02, "ωB97M-V": -0.41}, "agreement": "The slab's 4 methods with dispersion agree on the sign, and span 0.16 eV, or 31% of r²SCAN+rVV10's value.", "zero_point_term_to_add_eV": {"r²SCAN+rVV10": -0.03}}, {"quantity": "reverse barrier", "definition": "The energy of the saddle less that of the path's end.", "eV": {"r²SCAN+rVV10": 1.12, "HSE06-D3(BJ)": 1.17, "rev-vdW-DF2": 1.07, "RPBE": 1.08, "ωB97M-V": 1.28}, "agreement": "The slab's 4 methods with dispersion span 0.21 eV, or 19% of r²SCAN+rVV10's value.", "zero_point_term_to_add_eV": {"r²SCAN+rVV10": -0.11}}, {"quantity": "adsorption energy", "definition": "The energy of the adsorbed complex less that of the reactants apart. It's negative where the gas binds, before it reacts. Only places near the reacting sites were searched.", "eV": {"r²SCAN+rVV10": -1.44, "HSE06-D3(BJ)": -1.36, "rev-vdW-DF2": -1.27, "RPBE": -0.82, "ωB97M-V": -1.4}, "agreement": "The slab's 4 methods with dispersion agree on the sign, and span 0.17 eV, or 12% of r²SCAN+rVV10's value. RPBE, without dispersion, has the same sign as r²SCAN+rVV10.", "zero_point_term_to_add_eV": {"r²SCAN+rVV10": 0.1}}, {"quantity": "reaction energy", "definition": "The energy of the path's end less that of the reactants apart. It's negative where the step releases energy. The product is the minimum in which this path ends, and may not be the lowest.", "eV": {"r²SCAN+rVV10": -1.64, "HSE06-D3(BJ)": -1.6, "rev-vdW-DF2": -1.42, "RPBE": -1.07, "ωB97M-V": -1.68}, "agreement": "The slab's 4 methods with dispersion agree on the sign, and span 0.26 eV, or 16% of r²SCAN+rVV10's value. RPBE, without dispersion, has the same sign as r²SCAN+rVV10.", "zero_point_term_to_add_eV": {"r²SCAN+rVV10": 0.08}}, {"quantity": "reaction energy to the lowest product found", "definition": "The same equation's energy, to the lowest product of a separate search over sites and conformers, which a learned potential proposed and DFT relaxed. No path to that product was calculated. This case's series take this value. Its route or site, before it relaxed: OH goes to the In atom and H to the N atom. In it N7 is bonded to H98, In5, In25 and In10; In10 is bonded to O97, N12, N24 and N7; O97 is bonded to H99 and In10; H98 is bonded to N7.", "eV": {"r²SCAN+rVV10": -1.7, "HSE06-D3(BJ)": -1.67, "rev-vdW-DF2": -1.48, "RPBE": -1.13, "ωB97M-V": -1.76}, "agreement": "The slab's 4 methods with dispersion agree on the sign, and span 0.28 eV, or 16% of r²SCAN+rVV10's value. RPBE, without dispersion, has the same sign as r²SCAN+rVV10."}], "rate_constants": {"about": "log₁₀ of rates in s⁻¹ over one saddle at one site, by harmonic transition-state theory. Each takes its method's energies, and r²SCAN+rVV10's quantum vibrations of the atoms that the zero-point terms cover, with those under 50 cm⁻¹ raised to that. The spread is that of the methods with dispersion. It isn't the whole error, since tunnelling, other paths, anharmonic motion and the other atoms' entropy are left out. None is given where a barrier is too low for the theory, or from a molecule that the method binds by under 3kT. They haven't been checked against measurements, and aren't rates of growth or etching.", "tables": [{"of": "From the gas over the saddle. It's for a free site and an ideal gas at 1 Torr, and holds while adsorbed molecules mostly desorb again. None is given where they would mostly fill the site.", "rates": [{"celsius": 550, "log10_per_second": {"r²SCAN+rVV10": null, "HSE06-D3(BJ)": null, "rev-vdW-DF2": 4.8, "RPBE": 2.5, "ωB97M-V": null}}, {"celsius": 700, "log10_per_second": {"r²SCAN+rVV10": null, "HSE06-D3(BJ)": 4.9, "rev-vdW-DF2": 4.5, "RPBE": 2.6, "ωB97M-V": 4.8}}]}, {"of": "From the adsorbed complex over the saddle. The molecule can desorb instead, so this doesn't rank gases by how readily they react.", "rates": [{"celsius": 400, "log10_per_second": {"r²SCAN+rVV10": 7.1, "HSE06-D3(BJ)": 7.1, "rev-vdW-DF2": 7.2, "RPBE": 7.8, "ωB97M-V": 6.6}, "spread_in_decades": 0.6}, {"celsius": 550, "log10_per_second": {"r²SCAN+rVV10": 8.3, "HSE06-D3(BJ)": 8.3, "rev-vdW-DF2": 8.3, "RPBE": 8.9, "ωB97M-V": 7.9}, "spread_in_decades": 0.4}, {"celsius": 700, "log10_per_second": {"r²SCAN+rVV10": 9.1, "HSE06-D3(BJ)": 9.1, "rev-vdW-DF2": 9.1, "RPBE": 9.6, "ωB97M-V": 8.7}, "spread_in_decades": 0.4}]}, {"of": "Backwards from the path's end over the saddle.", "rates": [{"celsius": 400, "log10_per_second": {"r²SCAN+rVV10": 5.0, "HSE06-D3(BJ)": 4.7, "rev-vdW-DF2": 5.4, "RPBE": 5.3, "ωB97M-V": 3.8}, "spread_in_decades": 1.6}, {"celsius": 550, "log10_per_second": {"r²SCAN+rVV10": 6.4, "HSE06-D3(BJ)": 6.2, "rev-vdW-DF2": 6.8, "RPBE": 6.7, "ωB97M-V": 5.5}, "spread_in_decades": 1.3}, {"celsius": 700, "log10_per_second": {"r²SCAN+rVV10": 7.4, "HSE06-D3(BJ)": 7.2, "rev-vdW-DF2": 7.7, "RPBE": 7.6, "ωB97M-V": 6.6}, "spread_in_decades": 1.1}]}]}, "states": {"about": "All of these are r²SCAN+rVV10's, unless a key names another method. An atom's number is its place in the cell, and a bonded neighbour is any atom within about 1.3 times the sum of the covalent radii, which at a saddle can be a mere contact. Energies count from the surface before the step, with any arriving gas far away. An imaginary wavenumber is from DFT's curvature along a direction that the optimiser's model gave, so its size is a lower limit. Stiff vibrations are the harmonic ones above 1300 cm⁻¹, of the atoms around the reacting bonds alone. A slab's gap and edges are those of the whole thin slab at its k-points, surface states and underside included, so they aren't the material's own. Those points omit Γ, so they can overstate even the slab's gap, and serve only to compare states. Where a molecule has no bound empty level, its LUMO is a state of its box. The dipole is the whole cell's, and is positive where its positive end is on top.", "in_order": [{"state": "the surface before the step", "is": "a minimum", "bonded_neighbours_Å": {"N7": "In5 2.06, In10 2.08, In25 2.14", "In10": "N12 2.06, N7 2.08, N24 2.14"}, "bader_charges_e": {"N7": -1.43, "In10": 1.43}, "gap_eV": {"r²SCAN+rVV10": 1.49, "HSE06-D3(BJ)": 2.12}, "band_edges_from_the_vacuum_eV": {"r²SCAN+rVV10": {"highest_filled": -5.57, "lowest_empty": -4.07}, "HSE06-D3(BJ)": {"highest_filled": -5.9, "lowest_empty": -3.78}}, "dipole_e_Å": 0.39}, {"state": "the arriving gas", "is": "a molecule of H₂O", "lengths_Å": {"O97–H98": 0.96}, "stiff_vibrations_per_cm": [1642, 3812, 3915], "bonded_neighbours_Å": {"O97": "H98 0.96, H99 0.96", "H98": "O97 0.96"}, "bader_charges_e": {"O97": -1.14, "H98": 0.57}, "homo_lumo_gap_eV": {"r²SCAN+rVV10": 7.22, "HSE06-D3(BJ)": 7.97}}, {"state": "the adsorbed complex", "is": "a minimum off the path, the lowest that was found with the gas whole, which may lie at another site", "energy_eV": -1.44, "lengths_Å": {"O97–H98": 1.01, "O97–In10": 2.26, "H98–N4": 1.86}, "stiff_vibrations_per_cm": [1631, 2944, 3289], "bonded_neighbours_Å": {"N4": "In2 2.08, In5 2.11, In22 2.17", "In10": "N12 2.08, N7 2.10, N24 2.18, O97 2.26", "O97": "H99 0.99, H98 1.01, In10 2.26", "H98": "O97 1.01"}, "bader_charges_e": {"N4": -1.46, "In10": 1.58, "O97": -1.25, "H98": 0.62, "sum over the atoms from the gas": -0.02}, "gap_eV": {"r²SCAN+rVV10": 1.46, "HSE06-D3(BJ)": 2.1}, "dipole_e_Å": 0.37}, {"state": "the path's start", "is": "a minimum", "energy_eV": -0.77, "lengths_Å": {"O97–In10": 2.33, "H98–N7": 3.77, "O97–H98": 0.96}}, {"state": "the saddle", "is": "a saddle", "energy_eV": -0.51, "lengths_Å": {"O97–In10": 2.22, "H98–N7": 1.36, "O97–H98": 1.2}, "angles_deg": {"H98–O97–In10": 72, "O97–H98–N7": 146}, "imaginary_wavenumber_per_cm": 1118, "stiff_vibrations_per_cm": [1396, 1637, 3806], "bonded_neighbours_Å": {"N7": "In5 2.07, In25 2.12, In10 2.20", "In10": "N12 2.08, N24 2.14, N7 2.20, H98 2.17, O97 2.22", "O97": "H99 0.96, H98 1.20, In10 2.22", "H98": "O97 1.20, In10 2.17"}, "bader_charges_e": {"N7": -1.52, "In10": 1.58, "O97": -1.2, "H98": 0.56, "sum over the atoms from the gas": -0.08}, "gap_eV": {"r²SCAN+rVV10": 1.49, "HSE06-D3(BJ)": 2.13}, "dipole_e_Å": 0.41}, {"state": "the path's end", "is": "a minimum", "energy_eV": -1.64, "lengths_Å": {"O97–In10": 2.02, "H98–N7": 1.02, "O97–H98": 3.79}, "stiff_vibrations_per_cm": [3437, 3670], "bonded_neighbours_Å": {"N7": "H98 1.02, In5 2.13, In25 2.19, In10 2.24", "In10": "O97 2.02, N12 2.10, N24 2.20, N7 2.24", "O97": "H99 0.97, In10 2.02", "H98": "N7 1.02"}, "bader_charges_e": {"N7": -1.4, "In10": 1.66, "O97": -1.22, "H98": 0.35, "sum over the atoms from the gas": -0.31}, "gap_eV": {"r²SCAN+rVV10": 1.31, "HSE06-D3(BJ)": 1.98}, "dipole_e_Å": 0.2}]}, "structures": {"about": "Positions in Å of the reacting groups and the atoms that hold them, with the vacuum along +z. The slab is periodic in its plane, so two bonded atoms may be printed a cell apart. The minima and saddles are r²SCAN+rVV10's.", "the path's start": "In5 5.27 3.02 14.33; N7 5.06 5.06 14.56; In10 7.00 5.81 14.38; N12 7.18 7.91 14.55; N24 8.17 5.05 12.76; In25 4.08 5.74 12.79; O97 8.07 6.17 16.42; H98 7.56 6.01 17.21; H99 7.89 7.11 16.14", "the saddle": "In5 5.30 3.00 14.31; N7 5.07 5.05 14.53; In10 7.11 5.86 14.44; N12 7.20 7.93 14.53; N24 8.17 5.04 12.78; In25 4.05 5.76 12.80; O97 6.48 5.32 16.50; H98 5.52 5.24 15.79; H99 6.43 6.08 17.09", "the path's end": "In5 5.32 2.92 14.33; N7 5.19 5.04 14.50; In10 7.28 5.82 14.63; N12 7.16 7.91 14.52; N24 8.13 5.06 12.76; In25 4.09 5.77 12.75; O97 8.39 4.97 16.09; H98 4.69 5.31 15.35; H99 9.32 5.12 15.87"}, "notes_on_the_results": {"doubts": ["The path's start lies 0.66 eV above the adsorbed complex. No path up to it was converged, so a higher saddle may lie there. Or a much easier way may start from that complex."]}, "run_times": ["relaxations with the learned potential PET-MAD and D3(BJ) (96 atoms): 22 s on 8 vCPUs (Intel Xeon).", "search for the step's paths with the learned potential PET-MAD and D3(BJ) (99 atoms): 2,756 s on 16 vCPUs (AMD EPYC).", "r²SCAN+rVV10 relaxation in our DFT code, with the learned potential PET-MAD choosing the steps, 5 runs (96 to 99 atoms): 43 to 157 s each on 16 vCPUs (AMD EPYC, Intel Xeon).", "r²SCAN+rVV10 single point in our DFT code, with a search for lower electronic states, 8 runs (96 to 99 atoms): 105 to 234 s each on 16 vCPUs (AMD EPYC, Intel Xeon).", "r²SCAN+rVV10 relaxation of a molecule in our DFT code, with the learned potential PET-MAD choosing the steps (3 atoms): 17 s on 8 vCPUs (AMD EPYC).", "r²SCAN+rVV10 single point of a molecule in our DFT code, with a search for lower electronic states (3 atoms): 13 s on 8 vCPUs (AMD EPYC).", "r²SCAN+rVV10 search for saddles and their ends in our DFT code, with the learned potential PET-MAD choosing the steps (99 atoms): 719 s on 16 vCPUs (AMD EPYC).", "search for the lowest product with the learned potential PET-MAD and D3(BJ) (99 atoms): 255 s on 16 vCPUs (Intel Xeon).", "rev-vdW-DF2 single point in our DFT code, with a search for lower electronic states, 2 runs (96 to 99 atoms): 108 to 151 s each on 16 vCPUs (AMD EPYC 9755, Intel Xeon).", "RPBE single point in our DFT code, with a search for lower electronic states, 2 runs (96 to 99 atoms): 72 to 169 s each on 16 vCPUs (AMD EPYC, AMD EPYC 9755).", "HSE06-D3(BJ) single point in our DFT code, with a search for lower electronic states (99 atoms): 28 s on one H100.", "ωB97M-V single point in our DFT code, with a search for lower electronic states (99 atoms): 74 s on one H100.", "rev-vdW-DF2 single point of a molecule in our DFT code, with a search for lower electronic states (3 atoms): 9 s on 8 vCPUs (AMD EPYC).", "RPBE single point of a molecule in our DFT code, with a search for lower electronic states (3 atoms): 5 s on 8 vCPUs (AMD EPYC).", "HSE06-D3(BJ) single point of a molecule in our DFT code, with a search for lower electronic states (3 atoms): 10 s on 8 vCPUs (AMD EPYC).", "ωB97M-V single point of a molecule in our DFT code, with a search for lower electronic states (3 atoms): 30 s on 8 vCPUs (AMD EPYC).", "HSE06-D3(BJ) single point in our DFT code, with a search for lower electronic states (96 atoms): 951 s on 16 vCPUs (AMD EPYC).", "ωB97M-V single point in our DFT code, with a search for lower electronic states (96 atoms): 4,475 s on 16 vCPUs (Intel Xeon).", "rev-vdW-DF2 single points on 3 structures in our DFT code, with a search for lower electronic states (99 atoms): 356 s on 16 vCPUs (AMD EPYC).", "RPBE single points on 3 structures in our DFT code, with a search for lower electronic states (99 atoms): 333 s on 16 vCPUs (Intel Xeon 6975P-C).", "HSE06-D3(BJ) single points on 3 structures in our DFT code, with a search for lower electronic states (99 atoms): 2,457 s on 16 vCPUs (AMD EPYC).", "ωB97M-V single points on 3 structures in our DFT code, with a search for lower electronic states (99 atoms): 9,046 s on 16 vCPUs (AMD EPYC).", "r²SCAN+rVV10 force constants by finite differences in our DFT code, 4 runs (96 to 99 atoms): 453 to 2,395 s each on 16 vCPUs (AMD EPYC, Intel Xeon).", "r²SCAN+rVV10 force constants by finite differences in our DFT code (3 atoms): 33 s on 8 vCPUs (AMD EPYC)."]}